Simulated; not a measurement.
{"material": "Sr on InGaAs₂(110)", "family": "semiconductors under one contact", "design": {"semiconductor": "InGaAs2", "face": "(110)", "contact": "Sr"}, "name": "Sr on InGaAs₂(110)", "semiconductor": "InGaAs2", "semiconductor_face": "(110)", "contact": "Sr", "contact_structure": "fcc", "contact_space_group": "Fm-3m", "spin": "none, so any magnetic order is left out", "terminating_element": null, "segregated_element": null, "method": "Periodic cells of alternating semiconductor and contact, each with two interfaces and its own orientation of the contact, which takes the strain. The learned potential PET-MAD chose each cell's endings and arrangement. Our DFT code then relaxed all but the semiconductor's middle in r²SCAN (PAW, 480 eV). A barrier joins r²SCAN's Fermi level to the bulk's HSE06 band edges through the electrostatic potential in that middle, with spin–orbit coupling in the valence edge. It and the interface energy are means of the cell's two interfaces. The interface energy is against the bulk semiconductor and the strained contact, whose strain energy is the learned potential's, at the chemical potentials given, which are in the middle of any range that is left free, and against the pure element for any added atoms. That with no reservoir has each cell at the potentials that favour it least, of those that the two crystals allow with the difference between the two mixed elements held as given. A relaxation has settled once its forces are under 0.12 eV/Å and the next step promises under 0.03 eV, or once they are under 0.35 eV/Å and two steps have gained under 0.03 eV.", "check_against_measurements": {"summary": "The calculated electron barriers were compared with 84 published values, for cleanly laid metals and a few silicides on 16 semiconductors, and their difference between two semiconductors under one contact was 0.42 eV off (root mean square), or 0.38 eV without two partly finished cases. Diamond, SiC, GaN and ZnO were then set aside, as their barriers had been 0.6 to 1.2 eV off in separate checks of changing the contact, and on the other eleven it was 0.30 eV off, against 0.58 eV for predicting none, with barriers that were 0.16 eV too low on average, and nearly 0.4 eV on ZnS, ZnTe and CdTe. The difference between two contacts on one III–V crystal was worse than predicting none, and so was that between two nitrides or other such compounds on Si or Ge. On Ge, counting a later comparison, six of the seven contacts that were calculated under 0.35 eV measure 0.49 to 0.60. The ordered alloys, InAs, GaSb, AlSb, AlP, BP, BAs, BeTe, CdSe, the polar faces of CdS, compound contacts on any of these but Si and Ge, hole barriers, interface energies and the effect of changing the face are unchecked.", "properties": {"electron barrier": {"bar": "missed, with an error in a change of 0.42 eV, against a bar of 0.40 and 1.50 for predicting no change, once two partly finished cases are counted", "least_change_taken_as_resolved": "0.45 eV"}}, "failed": {"a barrier's change between two contacts on one III–V crystal": "an error in a change of 0.22 eV, against a bar of 0.40 and 0.17 for predicting no change", "a barrier's change between two nitrides or other such compounds on Si or Ge": "an error in a change of 0.36 eV, against a bar of 0.40 and 0.26 for predicting no change"}}, "notes": ["arsenic's chemical potential is against its layers as r²SCAN relaxed them, which lie much further apart than in grey arsenic", "every interface is clean and at 0 K; the search lets the outer 3 to 4 Å of each crystal mix, which for a reactive metal can take up most or all of the contact, as that may be only 11 Å thick", "the search is short and can miss the lowest arrangement, and the barriers have no image lowering or band bending", "the k-mesh is shifted to leave out the zone's centre, so states at a band's very edge aren't sampled; a negative barrier means that the Fermi level lies in the band, and its size is rough", "VASP supplied the band edges' small steps from the k-mesh to the true extrema, and the spin–orbit shift", "the two mixed elements' chemical potentials differ as the energies of formation of InAs and GaAs do, or as nearly as the contact allows", "InGaAs₂ is an ordered crystal, which stands for the alloy with equal parts"], "caution": "Some of these results are doubtful; see the notes after them.", "electron_barrier_eV": -0.22, "hole_barrier_eV": 0.74, "hse06_band_gap_eV": 0.52, "interface_energy_J_per_m2": -2.39, "interface_energy_with_no_reservoir_J_per_m2": -2.19, "values_are": "means over the cells", "cells_without_a_result": 0, "barrier_standard_error_eV": 0.16, "barrier_standard_error_is": "from the difference between a cell's two interfaces", "chemical_potentials_against_the_elements_eV": {"In": -0.36, "Ga": -0.49, "As": -0.36, "Sr": 0.0}, "cells": [{"contact_face": "(100)", "contact_strains_percent": [2.1, -2.9], "area_angstrom2": 73.8, "formula": "As40Ga17In18Sr22", "electron_barrier_eV": -0.24, "hole_barrier_eV": 0.76, "interface_energy_J_per_m2": -2.51, "depth_of_the_deepest_atom_whose_bonding_differs_from_the_bulks_angstrom": 4.1, "k_mesh": [4, 2, 1], "largest_force_eV_per_angstrom": 0.091, "relaxation_settled": true, "thickest_mixed_layer_angstrom": 6.5, "contact_atoms": 22, "contact_atoms_over_3.6_angstrom_from_the_semiconductors": 0, "structure_from_the_learned_potential": {"lattice_angstrom": [[0.0, 5.92, 0.0], [-12.462, 0.0, 0.0], [2.185, 0.179, 38.178]], "species": ["As", "As", "As", "Sr", "Sr", "As", "Sr", "As", "Sr", "As", "As", "In", "In", "In", "Ga", "Ga", "Ga", "As", "As", "As", "As", "In", "As", "In", "As", "In", "Ga", "As", "Ga", "As", "Ga", "As", "As", "In", "As", "In", "As", "In", "Ga", "As", "Ga", "As", "Ga", "As", "As", "In", "As", "In", "As", "In", "Ga", "As", "Ga", "As", "Ga", "As", "As", "As", "As", "In", "In", "In", "Ga", "Ga", "Ga", "As", "As", "As", "Sr", "As", "In", "As", "In", "Sr", "In", "Ga", "As", "Sr", "Sr", "Sr", "Sr", "Ga", "As", "As", "As", "Sr", "Sr", "Sr", "Sr", "Sr", "Sr", "Sr", "Sr", "Sr", "Sr", "Sr", "Sr"], "cartesian_positions_angstrom": [[-12.486, 5.197, -14.734], [-3.244, 2.154, -14.454], [-9.351, 2.122, -14.23], [-6.193, 5.143, -11.627], [-12.676, 5.278, -11.535], [-6.272, 2.157, -11.661], [-3.291, 2.04, -11.304], [-12.526, 2.366, -10.955], [-9.248, 1.923, -11.097], [-3.928, 4.74, -9.511], [-8.433, 4.726, -9.491], [-6.199, 3.072, -9.173], [-1.517, 3.619, -8.778], [-10.938, 3.738, -8.803], [-4.108, 5.926, -7.29], [-0.009, 5.865, -7.232], [-8.365, 5.94, -7.285], [-2.027, 1.41, -7.374], [-10.455, 1.439, -7.421], [-6.227, 1.328, -7.268], [-8.308, 4.557, -5.193], [-10.385, 2.96, -5.193], [-4.154, 4.557, -5.193], [-6.231, 2.96, -5.193], [-12.462, 4.557, -5.193], [-2.077, 2.96, -5.193], [-8.308, 0.0, -3.116], [-10.385, 1.363, -3.116], [-4.154, 0.0, -3.116], [-6.231, 1.363, -3.116], [-12.462, 0.0, -3.116], [-2.077, 1.363, -3.116], [-8.308, 4.557, -1.038], [-10.385, 2.96, -1.038], [-4.154, 4.557, -1.038], [-6.231, 2.96, -1.038], [-12.462, 4.557, -1.038], [-2.077, 2.96, -1.038], [-8.308, 0.0, 1.038], [-10.385, 1.363, 1.038], [-4.154, 0.0, 1.038], [-6.231, 1.363, 1.038], [-12.462, 0.0, 1.038], [-2.077, 1.363, 1.038], [-8.308, 4.557, 3.116], [-10.385, 2.96, 3.116], [-4.154, 4.557, 3.116], [-6.231, 2.96, 3.116], [-12.462, 4.557, 3.116], [-2.077, 2.96, 3.116], [-8.308, 0.0, 5.193], [-10.385, 1.363, 5.193], [-4.154, 0.0, 5.193], [-6.231, 1.363, 5.193], [-12.462, 0.0, 5.193], [-2.077, 1.363, 5.193], [-12.432, 4.625, 7.248], [-8.284, 4.495, 7.232], [-4.198, 4.558, 7.352], [-2.055, 3.064, 7.2], [-10.401, 2.962, 7.252], [-6.24, 2.808, 7.363], [-0.066, 6.002, 9.302], [-8.59, 5.671, 9.361], [-4.024, 6.13, 9.307], [-2.043, 1.603, 9.346], [-10.394, 1.428, 9.422], [-6.349, 1.253, 9.632], [-6.24, 4.179, 10.826], [-12.261, 4.314, 11.125], [-9.59, 3.355, 11.187], [-3.471, 5.284, 11.678], [-2.054, 2.666, 11.82], [-10.106, 0.294, 12.451], [-5.278, 1.38, 12.567], [-1.095, 5.837, 12.629], [-7.193, 5.719, 13.846], [-4.534, 4.155, 14.285], [-12.276, 3.507, 14.34], [-8.203, 2.858, 14.396], [-2.527, 1.072, 14.9], [-5.659, 1.273, 15.449], [-10.377, 5.007, 16.28], [-4.338, 5.473, 17.144], [-1.151, 2.324, 17.281], [-0.964, 5.245, 17.791], [-10.586, 2.091, 17.507], [-7.472, 5.307, 17.282], [-4.225, 2.51, 17.908], [-1.057, 2.319, 20.564], [-10.277, 5.202, 20.465], [-7.388, 2.291, 20.873], [-4.353, 5.402, 20.335], [-0.853, 5.297, 23.185], [-10.364, 2.416, 23.973], [-7.33, 5.266, 23.615], [-4.119, 2.374, 23.508]]}, "structure_relaxed_in_r2scan": {"lattice_angstrom": [[0.0, 5.92, 0.0], [-12.462, 0.0, 0.0], [2.114, 0.101, 38.107]], "species": ["As", "As", "As", "Sr", "Sr", "As", "Sr", "As", "Sr", "As", "As", "In", "In", "In", "Ga", "Ga", "Ga", "As", "As", "As", "As", "In", "As", "In", "As", "In", "Ga", "As", "Ga", "As", "Ga", "As", "As", "In", "As", "In", "As", "In", "Ga", "As", "Ga", "As", "Ga", "As", "As", "In", "As", "In", "As", "In", "Ga", "As", "Ga", "As", "Ga", "As", "As", "As", "As", "In", "In", "In", "Ga", "Ga", "Ga", "As", "As", "As", "Sr", "As", "In", "As", "In", "Sr", "In", "Ga", "As", "Sr", "Sr", "Sr", "Sr", "Ga", "As", "As", "As", "Sr", "Sr", "Sr", "Sr", "Sr", "Sr", "Sr", "Sr", "Sr", "Sr", "Sr", "Sr"], "cartesian_positions_angstrom": [[-12.5, 5.253, -14.353], [-3.215, 2.199, -14.414], [-9.346, 2.19, -14.272], [-6.225, 5.169, -11.672], [-12.555, 5.354, -11.179], [-6.265, 2.168, -11.655], [-3.267, 2.069, -11.237], [-12.513, 2.426, -10.842], [-9.248, 2.007, -11.085], [-4.029, 4.736, -9.496], [-8.386, 4.723, -9.476], [-6.21, 3.106, -9.178], [-1.603, 3.673, -8.674], [-10.879, 3.741, -8.681], [-4.11, 5.951, -7.305], [-0.024, 5.753, -7.348], [-8.37, 5.959, -7.304], [-2.033, 1.394, -7.335], [-10.458, 1.407, -7.367], [-6.234, 1.354, -7.264], [-8.308, 4.557, -5.193], [-10.385, 2.96, -5.193], [-4.154, 4.557, -5.193], [-6.231, 2.96, -5.193], [-12.462, 4.557, -5.193], [-2.077, 2.96, -5.193], [-8.308, 0.0, -3.116], [-10.385, 1.363, -3.116], [-4.154, 0.0, -3.116], [-6.231, 1.363, -3.116], [-12.462, 0.0, -3.116], [-2.077, 1.363, -3.116], [-8.308, 4.557, -1.038], [-10.385, 2.96, -1.038], [-4.154, 4.557, -1.038], [-6.231, 2.96, -1.038], [-12.462, 4.557, -1.038], [-2.077, 2.96, -1.038], [-8.308, 0.0, 1.038], [-10.385, 1.363, 1.038], [-4.154, 0.0, 1.038], [-6.231, 1.363, 1.038], [-12.462, 0.0, 1.038], [-2.077, 1.363, 1.038], [-8.308, 4.557, 3.116], [-10.385, 2.96, 3.116], [-4.154, 4.557, 3.116], [-6.231, 2.96, 3.116], [-12.462, 4.557, 3.116], [-2.077, 2.96, 3.116], [-8.308, 0.0, 5.193], [-10.385, 1.363, 5.193], [-4.154, 0.0, 5.193], [-6.231, 1.363, 5.193], [-12.462, 0.0, 5.193], [-2.077, 1.363, 5.193], [-12.439, 4.63, 7.242], [-8.288, 4.496, 7.218], [-4.196, 4.573, 7.342], [-2.057, 3.065, 7.213], [-10.402, 2.97, 7.248], [-6.236, 2.818, 7.365], [-0.075, 5.986, 9.33], [-8.566, 5.705, 9.338], [-4.002, 6.132, 9.33], [-2.026, 1.623, 9.363], [-10.404, 1.413, 9.387], [-6.353, 1.266, 9.588], [-6.205, 4.179, 10.853], [-12.308, 4.295, 11.122], [-9.7, 3.329, 11.141], [-3.444, 5.362, 11.731], [-2.169, 2.617, 11.886], [-10.079, 0.202, 12.573], [-5.273, 1.45, 12.582], [-1.045, 5.883, 12.703], [-7.142, 5.751, 13.914], [-4.454, 4.158, 14.278], [-12.296, 3.36, 14.235], [-8.138, 2.901, 14.324], [-2.559, 1.112, 14.926], [-5.719, 1.297, 15.54], [-10.329, 4.942, 16.069], [-4.321, 5.46, 17.144], [-1.052, 2.236, 17.334], [-0.905, 5.168, 17.52], [-10.506, 2.086, 17.49], [-7.462, 5.215, 17.314], [-4.162, 2.498, 17.911], [-0.992, 2.283, 20.566], [-10.325, 5.237, 20.741], [-7.369, 2.294, 20.792], [-4.326, 5.371, 20.396], [-0.921, 5.264, 23.359], [-10.402, 2.396, 24.053], [-7.379, 5.256, 23.585], [-4.16, 2.344, 23.481]]}}, {"contact_face": "(110)", "contact_strains_percent": [-2.9, -3.7], "area_angstrom2": 73.8, "formula": "As39Ga16In17Sr22", "electron_barrier_eV": -0.34, "hole_barrier_eV": 0.85, "interface_energy_J_per_m2": -2.44, "rough_electron_barriers_at_the_semiconductors_upper_and_lower_faces_from_the_field_in_its_middle_eV": [0.11, -0.78], "depth_of_the_deepest_atom_whose_bonding_differs_from_the_bulks_angstrom": 4.0, "k_mesh": [4, 4, 1], "largest_force_eV_per_angstrom": 0.112, "relaxation_settled": true, "thickest_mixed_layer_angstrom": 5.4, "contact_atoms": 22, "contact_atoms_over_3.6_angstrom_from_the_semiconductors": 0, "structure_from_the_learned_potential": {"lattice_angstrom": [[4.154, 5.92, 0.0], [-8.308, 5.92, 0.0], [-1.983, 0.039, 37.38]], "species": ["As", "As", "Sr", "Sr", "Sr", "Sr", "Sr", "As", "As", "Ga", "As", "Sr", "Sr", "In", "As", "As", "In", "In", "Ga", "As", "Ga", "Ga", "As", "As", "As", "In", "As", "In", "As", "In", "Ga", "As", "Ga", "As", "Ga", "As", "As", "In", "As", "In", "As", "In", "Ga", "As", "Ga", "As", "Ga", "As", "As", "In", "As", "In", "As", "In", "Ga", "As", "Ga", "As", "Ga", "As", "As", "As", "As", "In", "In", "In", "Ga", "Ga", "Ga", "As", "As", "Sr", "Sr", "As", "As", "In", "Sr", "Sr", "As", "In", "Sr", "As", "Sr", "As", "As", "Sr", "Sr", "Sr", "Sr", "Sr", "Sr", "Sr", "Sr", "Sr"], "cartesian_positions_angstrom": [[-3.184, 9.977, -15.475], [-2.628, 4.342, -15.234], [0.122, 1.015, -14.805], [-1.707, 7.218, -14.862], [-4.998, 4.956, -13.431], [-4.732, 9.244, -12.653], [-1.288, 3.966, -12.407], [-7.306, 7.582, -11.932], [-2.998, 6.816, -11.91], [-0.35, 6.753, -11.923], [0.018, 9.023, -11.001], [2.386, 6.66, -10.381], [-5.582, 5.728, -10.02], [-2.369, 8.232, -9.744], [-4.235, 10.219, -9.512], [-0.257, 4.844, -9.472], [1.637, 3.001, -9.484], [-2.747, 3.841, -8.768], [-4.145, 11.722, -7.321], [-6.208, 7.213, -7.419], [-3.933, 5.791, -7.241], [0.027, 5.949, -7.236], [2.082, 7.375, -7.408], [-2.016, 7.329, -7.31], [-4.154, 4.557, -5.193], [-2.077, 8.88, -5.193], [-4.154, 10.478, -5.193], [-6.231, 8.88, -5.193], [0.0, 4.557, -5.193], [-2.077, 2.96, -5.193], [-4.154, 5.92, -3.116], [-2.077, 7.283, -3.116], [-8.308, 5.92, -3.116], [-6.231, 7.283, -3.116], [0.0, 5.92, -3.116], [2.077, 7.283, -3.116], [-4.154, 4.557, -1.038], [-2.077, 8.88, -1.038], [-4.154, 10.478, -1.038], [-6.231, 8.88, -1.038], [0.0, 4.557, -1.038], [-2.077, 2.96, -1.038], [-4.154, 5.92, 1.038], [-2.077, 7.283, 1.038], [-8.308, 5.92, 1.038], [-6.231, 7.283, 1.038], [0.0, 5.92, 1.038], [2.077, 7.283, 1.038], [-4.154, 4.557, 3.116], [-2.077, 8.88, 3.116], [-4.154, 10.478, 3.116], [-6.231, 8.88, 3.116], [0.0, 4.557, 3.116], [-2.077, 2.96, 3.116], [-4.154, 5.92, 5.193], [-2.077, 7.283, 5.193], [-8.308, 5.92, 5.193], [-6.231, 7.283, 5.193], [0.0, 5.92, 5.193], [2.077, 7.283, 5.193], [-4.122, 10.502, 7.272], [-4.249, 4.515, 7.269], [-0.086, 4.739, 7.388], [-6.279, 8.989, 7.23], [-2.087, 2.968, 7.309], [-2.288, 8.549, 7.405], [-3.826, 6.578, 8.754], [-0.847, 6.633, 9.114], [-3.906, 11.823, 9.364], [-6.088, 7.431, 9.378], [-1.285, 1.94, 9.653], [-0.93, 9.73, 10.178], [0.785, 4.023, 10.747], [-2.598, 5.678, 10.807], [1.002, 7.228, 11.042], [-4.158, 10.33, 11.652], [-5.194, 6.994, 12.188], [-1.195, 7.092, 13.103], [-1.881, 10.118, 13.387], [3.014, 6.737, 13.193], [-2.842, 3.83, 13.372], [0.648, 2.857, 13.776], [-4.802, 9.664, 14.718], [-3.293, 6.392, 15.455], [1.197, 7.241, 15.273], [-6.434, 6.437, 15.7], [-0.167, 4.637, 16.173], [-1.327, 8.698, 16.303], [2.602, 7.109, 17.943], [-3.25, 5.446, 18.439], [-4.998, 8.976, 18.817], [-0.564, 8.136, 20.166], [-6.841, 5.59, 20.283], [0.1, 4.098, 20.724]]}, "structure_relaxed_in_r2scan": {"lattice_angstrom": [[4.154, 5.92, 0.0], [-8.308, 5.92, 0.0], [-2.01, 0.089, 37.4]], "species": ["As", "As", "Sr", "Sr", "Sr", "Sr", "Sr", "As", "As", "Ga", "As", "Sr", "Sr", "In", "As", "As", "In", "In", "Ga", "As", "Ga", "Ga", "As", "As", "As", "In", "As", "In", "As", "In", "Ga", "As", "Ga", "As", "Ga", "As", "As", "In", "As", "In", "As", "In", "Ga", "As", "Ga", "As", "Ga", "As", "As", "In", "As", "In", "As", "In", "Ga", "As", "Ga", "As", "Ga", "As", "As", "As", "As", "In", "In", "In", "Ga", "Ga", "Ga", "As", "As", "Sr", "Sr", "As", "As", "In", "Sr", "Sr", "As", "In", "Sr", "As", "Sr", "As", "As", "Sr", "Sr", "Sr", "Sr", "Sr", "Sr", "Sr", "Sr", "Sr"], "cartesian_positions_angstrom": [[-3.138, 9.993, -15.406], [-2.613, 4.354, -15.249], [0.127, 1.012, -14.794], [-1.659, 7.223, -14.863], [-4.976, 4.967, -13.438], [-4.74, 9.228, -12.698], [-1.313, 3.985, -12.423], [-7.311, 7.619, -11.893], [-3.032, 6.823, -11.875], [-0.361, 6.768, -11.903], [0.044, 9.053, -10.989], [2.397, 6.663, -10.357], [-5.583, 5.77, -10.011], [-2.336, 8.248, -9.746], [-4.215, 10.217, -9.481], [-0.267, 4.856, -9.47], [1.614, 3.016, -9.484], [-2.749, 3.848, -8.722], [-4.163, 11.731, -7.329], [-6.246, 7.244, -7.393], [-3.982, 5.818, -7.262], [0.012, 5.968, -7.248], [2.078, 7.363, -7.392], [-2.031, 7.338, -7.296], [-4.154, 4.557, -5.193], [-2.077, 8.88, -5.193], [-4.154, 10.478, -5.193], [-6.231, 8.88, -5.193], [0.0, 4.557, -5.193], [-2.077, 2.96, -5.193], [-4.154, 5.92, -3.116], [-2.077, 7.283, -3.116], [-8.308, 5.92, -3.116], [-6.231, 7.283, -3.116], [0.0, 5.92, -3.116], [2.077, 7.283, -3.116], [-4.154, 4.557, -1.038], [-2.077, 8.88, -1.038], [-4.154, 10.478, -1.038], [-6.231, 8.88, -1.038], [0.0, 4.557, -1.038], [-2.077, 2.96, -1.038], [-4.154, 5.92, 1.038], [-2.077, 7.283, 1.038], [-8.308, 5.92, 1.038], [-6.231, 7.283, 1.038], [0.0, 5.92, 1.038], [2.077, 7.283, 1.038], [-4.154, 4.557, 3.116], [-2.077, 8.88, 3.116], [-4.154, 10.478, 3.116], [-6.231, 8.88, 3.116], [0.0, 4.557, 3.116], [-2.077, 2.96, 3.116], [-4.154, 5.92, 5.193], [-2.077, 7.283, 5.193], [-8.308, 5.92, 5.193], [-6.231, 7.283, 5.193], [0.0, 5.92, 5.193], [2.077, 7.283, 5.193], [-4.135, 10.534, 7.266], [-4.284, 4.498, 7.236], [-0.096, 4.711, 7.358], [-6.286, 9.016, 7.206], [-2.12, 2.955, 7.342], [-2.373, 8.55, 7.414], [-3.85, 6.578, 8.735], [-0.768, 6.691, 9.1], [-3.864, 11.813, 9.428], [-6.096, 7.459, 9.322], [-1.243, 1.944, 9.659], [-0.844, 9.668, 10.16], [0.833, 4.072, 10.732], [-2.596, 5.713, 10.754], [1.145, 7.279, 11.198], [-4.092, 10.235, 11.678], [-5.234, 6.982, 12.126], [-1.185, 7.091, 13.1], [-1.814, 10.107, 13.417], [3.033, 6.679, 13.192], [-2.782, 3.802, 13.341], [0.629, 2.877, 13.748], [-4.833, 9.631, 14.714], [-3.262, 6.388, 15.452], [1.199, 7.24, 15.284], [-6.444, 6.412, 15.626], [-0.218, 4.67, 16.185], [-1.281, 8.705, 16.294], [2.591, 7.141, 17.949], [-3.272, 5.466, 18.48], [-5.042, 8.972, 18.873], [-0.588, 8.153, 20.196], [-6.903, 5.58, 20.32], [0.157, 4.128, 20.746]]}}, {"contact_face": "(110)", "contact_strains_percent": [-2.9, -3.7], "area_angstrom2": 49.2, "formula": "As25Ga11In11Sr13", "electron_barrier_eV": -0.09, "hole_barrier_eV": 0.61, "interface_energy_J_per_m2": -2.24, "rough_electron_barriers_at_the_semiconductors_upper_and_lower_faces_from_the_field_in_its_middle_eV": [0.05, -0.23], "k_mesh": [4, 4, 1], "largest_force_eV_per_angstrom": 0.067, "relaxation_settled": true, "thickest_mixed_layer_angstrom": 2.7, "contact_atoms": 13, "contact_atoms_over_3.6_angstrom_from_the_semiconductors": 0, "structure_from_the_learned_potential": {"lattice_angstrom": [[4.154, 5.92, 0.0], [-4.154, 5.92, 0.0], [3.367, 2.039, 35.497]], "species": ["As", "As", "Sr", "Sr", "As", "Sr", "Ga", "As", "As", "In", "In", "Ga", "Ga", "As", "As", "As", "In", "As", "In", "Ga", "As", "Ga", "As", "As", "In", "As", "In", "Ga", "As", "Ga", "As", "As", "In", "As", "In", "Ga", "As", "Ga", "As", "As", "As", "In", "In", "Ga", "Ga", "In", "As", "Sr", "As", "Sr", "Sr", "Sr", "As", "As", "Sr", "Sr", "Sr", "Sr", "Sr", "Sr"], "cartesian_positions_angstrom": [[-0.134, 5.499, -14.148], [-0.07, 9.922, -14.248], [2.055, 4.751, -12.128], [-2.243, 4.839, -12.028], [-2.828, 7.782, -11.54], [0.082, 7.595, -11.313], [3.126, 7.728, -11.862], [-0.004, 10.352, -9.482], [-0.001, 4.898, -9.43], [-1.802, 2.934, -9.356], [-2.27, 8.979, -9.133], [-0.016, 11.704, -7.341], [0.017, 5.98, -7.243], [-2.142, 7.23, -7.239], [2.146, 7.281, -7.275], [0.0, 10.478, -5.193], [-2.077, 8.88, -5.193], [0.0, 4.557, -5.193], [-2.077, 2.96, -5.193], [-4.154, 5.92, -3.116], [-2.077, 7.283, -3.116], [0.0, 5.92, -3.116], [2.077, 7.283, -3.116], [0.0, 10.478, -1.038], [-2.077, 8.88, -1.038], [0.0, 4.557, -1.038], [-2.077, 2.96, -1.038], [-4.154, 5.92, 1.038], [-2.077, 7.283, 1.038], [0.0, 5.92, 1.038], [2.077, 7.283, 1.038], [0.0, 10.478, 3.116], [-2.077, 8.88, 3.116], [0.0, 4.557, 3.116], [-2.077, 2.96, 3.116], [-4.154, 5.92, 5.193], [-2.077, 7.283, 5.193], [0.0, 5.92, 5.193], [2.077, 7.283, 5.193], [0.039, 10.527, 7.27], [-0.058, 4.65, 7.392], [-2.102, 8.979, 7.161], [1.978, 8.736, 7.423], [-1.014, 11.149, 9.423], [1.158, 6.511, 8.886], [-1.772, 7.447, 9.513], [-3.864, 6.762, 11.026], [0.653, 3.846, 11.471], [0.207, 6.785, 11.179], [0.706, 9.703, 11.592], [2.456, 6.77, 13.326], [-1.774, 6.762, 13.407], [-1.409, 9.741, 13.846], [-1.385, 3.788, 13.877], [0.67, 3.82, 15.995], [0.636, 9.714, 16.007], [2.699, 6.834, 18.525], [-1.431, 6.724, 18.444], [1.033, 3.792, 20.622], [1.029, 9.773, 20.891]]}, "structure_relaxed_in_r2scan": {"lattice_angstrom": [[4.154, 5.92, 0.0], [-4.154, 5.92, 0.0], [3.341, 2.046, 35.501]], "species": ["As", "As", "Sr", "Sr", "As", "Sr", "Ga", "As", "As", "In", "In", "Ga", "Ga", "As", "As", "As", "In", "As", "In", "Ga", "As", "Ga", "As", "As", "In", "As", "In", "Ga", "As", "Ga", "As", "As", "In", "As", "In", "Ga", "As", "Ga", "As", "As", "As", "In", "In", "Ga", "Ga", "In", "As", "Sr", "As", "Sr", "Sr", "Sr", "As", "As", "Sr", "Sr", "Sr", "Sr", "Sr", "Sr"], "cartesian_positions_angstrom": [[-0.128, 5.539, -14.083], [-0.074, 9.857, -14.163], [2.043, 4.768, -12.094], [-2.255, 4.846, -12.021], [-2.838, 7.777, -11.516], [0.063, 7.63, -11.443], [3.152, 7.776, -11.866], [-0.007, 10.361, -9.463], [0.005, 4.892, -9.429], [-1.827, 2.924, -9.352], [-2.258, 8.975, -9.13], [-0.018, 11.709, -7.339], [0.015, 5.976, -7.25], [-2.142, 7.228, -7.227], [2.143, 7.276, -7.262], [0.0, 10.478, -5.193], [-2.077, 8.88, -5.193], [0.0, 4.557, -5.193], [-2.077, 2.96, -5.193], [-4.154, 5.92, -3.116], [-2.077, 7.283, -3.116], [0.0, 5.92, -3.116], [2.077, 7.283, -3.116], [0.0, 10.478, -1.038], [-2.077, 8.88, -1.038], [0.0, 4.557, -1.038], [-2.077, 2.96, -1.038], [-4.154, 5.92, 1.038], [-2.077, 7.283, 1.038], [0.0, 5.92, 1.038], [2.077, 7.283, 1.038], [0.0, 10.478, 3.116], [-2.077, 8.88, 3.116], [0.0, 4.557, 3.116], [-2.077, 2.96, 3.116], [-4.154, 5.92, 5.193], [-2.077, 7.283, 5.193], [0.0, 5.92, 5.193], [2.077, 7.283, 5.193], [0.063, 10.493, 7.246], [-0.058, 4.628, 7.385], [-2.09, 8.968, 7.19], [1.986, 8.68, 7.472], [-0.949, 11.294, 9.354], [1.087, 6.44, 8.895], [-1.835, 7.468, 9.565], [-3.925, 6.784, 11.052], [0.658, 3.881, 11.489], [0.16, 6.806, 11.166], [0.727, 9.717, 11.599], [2.406, 6.778, 13.387], [-1.814, 6.77, 13.42], [-1.39, 9.747, 13.834], [-1.371, 3.798, 13.883], [0.693, 3.83, 15.986], [0.634, 9.714, 16.005], [2.756, 6.825, 18.552], [-1.382, 6.729, 18.482], [1.049, 3.793, 20.582], [1.005, 9.779, 20.881]]}}], "notes_on_the_results": {"notes": ["in cells 1, 2 and 3 the two interfaces together are rich in the semiconductor's anions, as the search could choose among a face's endings and add atoms; a real contact with fewer to draw on could have another barrier", "in cells 1, 2 and 3 none of the contact's atoms is clear of the semiconductor's, so the Fermi level is the reacted layer's, which needn't be a metal", "at electron barriers under 0.17 eV the Fermi level is inside r²SCAN's own conduction band, whose electrons may hold the barrier up", "in all of its cells the two crystals have mixed, so the interface isn't abrupt: the barrier there is that of the mixed layer found, and not of the contact's own crystal and face, and the interface energy includes the heat of that reaction, as far as this thin cell and short search let it go", "the search could add or remove atoms at the chemical potentials given, as if from a reservoir, and the interface energy includes what that gained; had the two crystals been their only source, with pure elements left over or the alloy's proportions shifted, the same cells would give −2.19 J/m², or less if those elements reacted in turn", "the calculated gap is 0.2 to 0.4 eV narrower than the measured one"]}, "run_times": ["structure search with the learned potential PET-MAD, 3 runs (60 to 97 atoms): 295 to 465 s each on 16 vCPUs (AMD EPYC, Intel Xeon).", "r²SCAN relaxation in our DFT code, 3 runs (60 to 97 atoms): 83 to 178 s each on 16 vCPUs (AMD EPYC, Intel Xeon).", "r²SCAN single point in our DFT code (97 atoms): 285 s on 16 vCPUs (AMD EPYC).", "r²SCAN single point in our DFT code, 2 runs (60 to 94 atoms): 61 to 140 s each on 16 vCPUs (AMD EPYC)."]}